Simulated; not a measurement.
{"formula": "NaBiSn2S4", "space_group": "Fmm2", "property": "electric field gradients and quadrupole couplings", "method": {"name": "r²SCAN", "program": "dft", "known_error": "These runs use's own PAW data, which differ from the ground state's."}, "notes": ["Spin–orbit coupling is left out, which can move the gradients at and beside Bi and Sn. In our tests it moved some heavy elements' by next to nothing, and Bi's in Bi₂Se₃ by over half."], "caution": "Some of these results are doubtful; see the notes after them.", "structure": {"cell": {"a": 8.14, "b": 11.645, "c": 8.323}, "sites": [["Na", "4a", 0, 0, 0], ["Bi", "4a", 0, 0, 0.4775], ["Sn", "8b", 0.25, 0.25, 0.2456], ["S", "8c", 0, 0.2419, 0.5262], ["S", "8d", 0.2382, 0, 0.2627]], "relaxed_in": "r²SCAN", "starting_structure": "a calculated one from the Alexandria database"}, "values": {"sites": {"Na": {"Vzz_1e21_V_per_m2": 0.53, "asymmetry": 0.1, "isotope": "23Na", "quadrupole_coupling_size_MHz": 1.34, "highest_NQR_line_MHz": 0.669}, "Bi": {"Vzz_1e21_V_per_m2": 15.4, "asymmetry": 0.78, "Vzz_axis": "along b (towards a neighbouring S)", "isotope": "209Bi", "quadrupole_coupling_size_MHz": 157, "highest_NQR_line_MHz": 24.8}, "Sn": {"Vzz_1e21_V_per_m2": 2.96, "asymmetry": 0.69}, "S1": {"Vzz_1e21_V_per_m2": -3.5, "asymmetry": 0.02, "isotope": "33S", "quadrupole_coupling_size_MHz": 5.88, "highest_NQR_line_MHz": 2.94}, "S2": {"Vzz_1e21_V_per_m2": -10.1, "asymmetry": 0.75, "isotope": "33S", "quadrupole_coupling_size_MHz": 17.0, "highest_NQR_line_MHz": 9.28}}}, "ground_state": {"method": "r²SCAN", "program": "dft", "energy_above_hull_meV_per_atom": 56, "magnetic_order": "none"}, "notes_on_the_results": {"notes": ["The gradients are for atoms at rest. Vzz is the tensor's principal value of largest size. A coupling is the size of eQVzz/h, for the isotope's tabulated quadrupole moment Q (Stone, IAEA, INDC(NDS)-0833, 2021, and for Bi arXiv:2503.19488). A site's number counts its element's sites in the structure's order.", "By Löwdin's projections in the DFT code, Bi's p orbital along the axis of Vzz holds 0.71 electrons, and the two across it 0.74 each on average. These counts move charge from anions to cations, so they compare only between sites with like neighbours, and to about 0.03 electron. In our tests an imbalance of under 0.2 electron followed the gradient poorly.", "At Na, Sn, S1 and S2, a coarser mesh of k-points may change the gradient by up to a quarter, or by 0.04 × 10²¹ V/m² where it is small.", "The remaining notes are on the crystal's structure and ground state.", "The ground state's bands, in r²SCAN, touch or overlap only slightly, and that functional can close a real gap.", "Spin–orbit coupling takes the ground state's density of states at the Fermi level from 0.02 to 0.06 per eV per atom."]}, "run_times": {"this_property": ["r²SCAN single point with electric field gradients (8 atoms, 2,025 k-points): 87 s on 4 vCPUs (Intel Xeon).", "r²SCAN single point with electric field gradients on a coarser k-mesh as a check (8 atoms, 972 k-points): 63 s on 4 vCPUs (Intel Xeon).", "r²SCAN single point (8 atoms, 200 k-points): 25 s on 4 vCPUs (Intel Xeon).", "Together these used 12 vCPU-minutes."]}}